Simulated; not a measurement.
{"formula": "TlIn5S7", "space_group": "P2_1/m", "property": "band gap", "method": {"name": "HSE06, without phonons or spin–orbit coupling, but for the values that name the coupling", "program": "dft", "known_error": "In our tests on 150 semiconductors to which it gave 1 to 4 eV, HSE06 missed the measured gap by 0.3 eV on average, and was up to about 1 eV too narrow in ionic ones."}, "notes": ["The change that spin–orbit coupling makes to the gap is from HSE06 made self-consistent with it.", "Coordinates of k are in the reciprocal axes of the conventional cell."], "structure": {"cell": {"a": 9.16, "b": 3.91, "c": 17.581, "beta": 102.28}, "sites": [["Tl", "2e", 0.0254, 0.25, 0.2244], ["In", "2e", 0.1719, 0.25, 0.0322], ["In", "2e", 0.433, 0.25, 0.3804], ["In", "2e", 0.4742, 0.25, 0.8984], ["In", "2e", 0.6806, 0.25, 0.3123], ["In", "2e", 0.8551, 0.25, 0.5454], ["S", "2e", 0.2642, 0.25, 0.7704], ["S", "2e", 0.335, 0.25, 0.5052], ["S", "2e", 0.386, 0.25, 0.1496], ["S", "2e", 0.6695, 0.25, 0.0332], ["S", "2e", 0.7444, 0.25, 0.6707], ["S", "2e", 0.9421, 0.25, 0.4108], ["S", "2e", 0.9639, 0.25, 0.9122]], "relaxed_in": "r²SCAN", "starting_structure": "a measured one from the Crystallography Open Database"}, "values": {"band_gap_eV": 1.34, "gap_type": "direct", "valence_top_at": "zone-boundary point k = (0, 0, 0.5)", "conduction_bottom_at": "zone-boundary point k = (0, 0, 0.5)", "least_direct_gap_eV": 1.34, "band_gap_with_spin_orbit_eV": 1.32, "least_direct_gap_with_spin_orbit_eV": 1.32}, "ground_state": {"method": "r²SCAN", "program": "dft", "energy_above_hull_meV_per_atom": 0, "band_gap_eV": 0.97, "band_gap_with_spin_orbit_eV": 0.95, "magnetic_order": "none"}, "run_times": {"this_property": ["HSE06 single point with band energies (26 atoms, 30 k-points, bands at 4 k-points): 55 s on 32 vCPUs (AMD EPYC).", "HSE06 single point with band energies (26 atoms, 10 k-points, bands at 1 k-point): 38 s on 16 vCPUs (AMD EPYC).", "HSE06+SOC single point with band energies (26 atoms, 10 k-points, bands at 1 k-point): 6.9 min on 8 vCPUs (AMD EPYC).", "Together these used 94 vCPU-minutes."]}}